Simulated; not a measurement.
{"formula": "C11H6Fe3N2O8S2", "space_group": "P-1", "property": "orbital make-up of the electronic states", "method": {"name": "r²SCAN+rVV10, with Löwdin's projections of the states", "program": "our DFT code", "known_error": "In our tests on 61 crystals, our DFT code and VASP agreed within 0.05 eV on a centre and 1 point on a share nine times in ten, but another choice of orbitals often changes a share by 10 to 60% of itself, and typically moves a centre by 0.1 eV, or by 0.3 for an early metal's d and 0.7 for a metal's p."}, "notes": ["Our DFT code projects the states on free atoms' orbitals, made orthogonal by Löwdin's method, and our own script averages over energy, so counts and shares are approximate.", "A shell's centre is the mean energy of the middle 80% of its filled states, over all its element's atoms, and its marks are the means around their 10% and 90% points. Its count includes its share of the bonds, so a formally empty shell has one too.", "Energies are from the valence-band top, and states are counted down to −12 eV. A shell may have gaps between its marks, so its centre is a mean and needn't be a level. Weight in a distant band can pull a mark far out, and the centre too.", "The shares of the highest filled and the lowest empty state are means over any states that are degenerate with them. Those within 0.3 eV can differ, since a flatter band nearby can outweigh that state.", "The rest of the states lies in shells that aren't named, such as most elements' outer s, or in no orbital, as between the atoms. Most metals' empty p shells aren't projected on, so their neighbours' counts and shares take in part of that weight.", "The remaining notes are on the crystal's structure and ground state.", "In a crystal of molecules, the gap in r²SCAN+rVV10 was typically 35 to 45% narrower than by G₀W₀ in our tests."], "caution": "Some of these results are doubtful; see the notes after them.", "values": {"filled_shells": {"Fe 3d": {"electrons_per_atom": 6.8, "centre_eV": -1.8, "lower_mark_eV": -5.8, "upper_mark_eV": -0.2}, "C 2p": {"electrons_per_atom": 2.3, "centre_eV": -5.75, "lower_mark_eV": -8.1, "upper_mark_eV": -2.7}, "O 2p": {"electrons_per_atom": 4.4, "centre_eV": -6.28, "lower_mark_eV": -8.9, "upper_mark_eV": -3.4}, "N 2p": {"electrons_per_atom": 3.8, "centre_eV": -5.7, "lower_mark_eV": -11.0, "upper_mark_eV": -0.5}, "H 1s": {"electrons_per_atom": 0.6, "centre_eV": -6.48, "lower_mark_eV": -11.0, "upper_mark_eV": -2.4}, "S 3p": {"electrons_per_atom": 4.5, "centre_eV": -2.47, "lower_mark_eV": -4.8, "upper_mark_eV": -0.5}}, "shares_within_0.3_eV_of_the_valence_band_top_percent": {"Fe 3d": 60, "S 3p": 12, "C 2p": 9, "O 2p": 8, "N 2p": 3, "H 1s": 1, "the rest": 8}, "shares_within_0.3_eV_of_the_conduction_band_bottom_percent": {"Fe 3d": 45, "S 3p": 20, "C 2p": 15, "O 2p": 6, "the rest": 13}, "shares_of_the_highest_filled_state_percent": {"Fe 3d": 56, "S 3p": 12, "C 2p": 11, "O 2p": 7, "N 2p": 2, "the rest": 12}, "shares_of_the_lowest_empty_state_percent": {"Fe 3d": 45, "S 3p": 19, "C 2p": 15, "O 2p": 7, "the rest": 13}}, "structure": {"cell": {"a": 8.356, "b": 9.68, "c": 11.651, "alpha": 79.27, "beta": 73.14, "gamma": 68.09}, "sites": [["Fe", "2i", 0.0712, 0.2294, 0.2885], ["Fe", "2i", 0.111, 0.5751, 0.2112], ["Fe", "2i", 0.3482, 0.3094, 0.2019], ["C", "2i", 0.0848, 0.0903, 0.2021], ["C", "2i", 0.1401, 0.3296, 0.7469], ["C", "2i", 0.1411, 0.6854, 0.0733], ["C", "2i", 0.1321, 0.0979, 0.4101], ["C", "2i", 0.1476, 0.6892, 0.2947], ["C", "2i", 0.1605, 0.7002, 0.6593], ["C", "2i", 0.4298, 0.2524, 0.628], ["C", "2i", 0.4342, 0.2114, 0.7608], ["C", "2i", 0.4542, 0.4445, 0.1591], ["C", "2i", 0.4651, 0.2043, 0.0776], ["C", "2i", 0.4794, 0.183, 0.2957], ["O", "2i", 0.0892, 0.0012, 0.1479], ["O", "2i", 0.1598, 0.756, 0.983], ["O", "2i", 0.1686, 0.759, 0.3553], ["O", "2i", 0.1771, 0.0171, 0.489], ["O", "2i", 0.3119, 0.6476, 0.6262], ["O", "2i", 0.4359, 0.9035, 0.6443], ["O", "2i", 0.4522, 0.486, 0.872], ["O", "2i", 0.4584, 0.8661, 0.0029], ["N", "2i", 0.2388, 0.2991, 0.6359], ["N", "2i", 0.2481, 0.2858, 0.8212], ["H", "2i", 0.1884, 0.3381, 0.5623], ["H", "2i", 0.2051, 0.3015, 0.9099], ["H", "2i", 0.4725, 0.0908, 0.785], ["H", "2i", 0.478, 0.3456, 0.589], ["H", "2i", 0.5046, 0.159, 0.573], ["H", "2i", 0.5219, 0.253, 0.7862], ["S", "2i", 0.1065, 0.388, 0.1248], ["S", "2i", 0.1291, 0.3967, 0.365]], "relaxed_in": "r²SCAN+rVV10", "starting_structure": "a measured one from the Crystallography Open Database"}, "ground_state": {"method": "r²SCAN+rVV10", "program": "our DFT code", "energy_above_hull_meV_per_atom": 284, "magnetic_order": "none"}, "notes_on_the_results": {"notes": ["What a shell has below the lowest energy that is counted, as in the 2s bands of N, O and F, is left out, so its count can be short. That limit may run through a band here, so the marks and centres of N 2p and H 1s may depend on it.", "The remaining notes are on the crystal's structure and ground state.", "Its volume ends 9% smaller than in the measured structure from which it began. The calculation leaves out thermal and zero-point expansion."]}, "run_times": {"this_property": ["Our DFT code, r²SCAN+rVV10 single point with density of states (64 atoms, 36 k-points, 280-point k-mesh for the density of states): 3.2 min on 16 vCPUs (AMD EPYC)."]}}